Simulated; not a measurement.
{"formula": "CsSeCN", "space_group": "Pnma", "property": "band gap", "method": {"name": "HSE06, without phonons or spin–orbit coupling, but for the values that name the coupling", "program": "dft"}, "notes": ["HSE06's band edges were sought on its k-mesh, at points where the ground state's bands lie at or near their edges, and where its own levels pointed to a narrower gap. So a place that symmetry doesn't fix is usually taken from those bands, and is only rough.", "Coordinates of k are in the reciprocal axes of the conventional cell."], "structure": {"cell": {"a": 8.086, "b": 6.3, "c": 8.483}, "sites": [["Cs", "4c", 0.1803, 0.25, 0.1147], ["C", "4c", 0.1828, 0.25, 0.5564], ["N", "4c", 0.2968, 0.25, 0.4703], ["Se", "4c", 0.0156, 0.25, 0.6939]], "relaxed_in": "r²SCAN+rVV10", "starting_structure": "a calculated one from the Open Quantum Materials Database"}, "values": {"band_gap_eV": 4.93, "gap_type": "direct", "valence_top_at": "near k = (0, 0.24, 0.49)", "conduction_bottom_at": "near k = (0, 0.24, 0.49)", "least_direct_gap_eV": 4.93, "band_gap_with_spin_orbit_eV": 4.92}, "ground_state": {"method": "r²SCAN+rVV10", "program": "dft", "energy_above_hull_meV_per_atom": 125, "band_gap_eV": 4.22, "magnetic_order": "none"}, "notes_on_the_results": {"notes": ["The valence bands are as high at a point near k = (0, 0, 0.33), to within 0.01 eV.", "The gap with spin–orbit coupling is HSE06's, less the 0.01 eV that the coupling takes from the gap in r²SCAN on this structure."], "on_the_method": {"known_error": "In our tests on crystals other than halides to which it gave 4 to 6 eV, HSE06 missed 14 measured band gaps by 0.4 eV on average, nearly always too narrow, and 28 edges of absorption by as much, either way."}}, "run_times": {"this_property": ["HSE06 single point with band energies (16 atoms, 3×3×3 k-mesh, bands at 8 k-points): 38 s on 16 vCPUs (AMD EPYC).", "r²SCAN single point, 2 runs (16 atoms): 10 s (24 k-points) and 20 s (96 k-points) on 4 vCPUs (AMD EPYC).", "r²SCAN single point with band energies (16 atoms, 24 k-points, bands at 58 k-points): 13 s on 16 vCPUs (AMD EPYC).", "r²SCAN single point with band energies, 3 runs (16 atoms, 24 k-points): from 13 s (bands at 17 k-points) to 22 s (bands at 28 k-points) on 4 vCPUs (AMD EPYC), summing to 49 s.", "r²SCAN+SOC single point with band energies (16 atoms, 24 k-points, with a search for the band edges over many further k-points): 20 s on 16 vCPUs (AMD EPYC).", "Together these used 24 vCPU-minutes.", "Of these, the runs added for a study of the band edges with spin–orbit coupling (methods run: r²SCAN, r²SCAN+SOC) used 14 vCPU-minutes.", "A calculation may also rest on runs that weren't added for it."]}}